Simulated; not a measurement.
{"material": "amorphous Ge₉₃Zn₇ oxide", "family": "optical oxide films and glasses", "design": {"base": "Ge", "second": "Zn", "second_percent": 7, "third": null, "third_percent": 0, "fourth": null, "fourth_percent": 0}, "nominal_atomic_percent": {"Ge": 31.74, "O": 65.87, "Zn": 2.39}, "method": "One cell of this glass, which learned potentials quenched from the melt and DFT then relaxed. One cell's values scatter about the glass's. Springs kept the hot anions from pairing. So fast a quench leaves more disorder than a real glass has, and the composition may really crystallise or unmix. VASP then calculated the cells in r²SCAN+rVV10 at one k-point, without spin. A cell counts as relaxed if no force is over 0.15 eV/Å. A learned potential proposes how the ions follow a strain or a field, and directions in which it slides are pinned. That can leave one cell's modulus a fifth too high. The moduli are Voigt's averages, an upper bound. Neighbours are counted within 1.32 times the cation's usual distance to its three nearest anions, and their means are over the cations. The mean bond length averages each kind of bond's median. The formation energy is from the elements' crystals and molecules, whose runs had their own cutoff and k-meshes, with no correction. The electrons' responses are plain r²SCAN's. The spectrum is of independent electrons on a finer mesh, with the empty bands raised by HSE06's shift. Tauc's line is fitted where α is 30,000 to 200,000 per cm, and no gap is given where it ends well below the cells' lowest transitions. The index is at 633 nm, from ε∞ in a finite field, with that spectrum's dispersion.", "check_against_measurements": {"summary": "Against measurements on dense films and bulk glasses of oxides and oxynitrides, this method's mean error, and its root-mean-square error in a change, were: density 1% low and 5% (45 cases); Young's modulus 18% low and 21% (29 cases); index 1% high and 3% (34 cases); dielectric constant κ 3% low and 37% (76 cases); Tauc gap 13% low and 23% (31 cases, and 1 with no value). Over amorphous materials of all sorts, they were 1% high and 2% for 50 bond lengths, and 1% high and 13% for 53 coordination numbers. No formation energy or thermal conductivity was compared.", "properties": {"density": {"bar": "met", "least_change_taken_as_resolved": "12%"}, "Young's modulus": {"bar": "missed, with an error in a change of 21% (23% among films), against a bar of 11% and 64% for predicting no change", "least_change_taken_as_resolved": "26%"}, "refractive index": {"bar": "missed, with an error in a change of 4.1% among films, against a bar of 3.5% and 19% for predicting no change", "least_change_taken_as_resolved": "7%"}, "dielectric constant κ": {"bar": "missed, with an error in a change of 37% (45% among films), against a bar of 15% and 90% for predicting no change", "least_change_taken_as_resolved": "57%"}, "Tauc gap": {"bar": "missed, with an error in a change of 23%, against a bar of 9% and 39% for predicting no change", "least_change_taken_as_resolved": "26%"}, "mean bond length": {"bar": "missed, with an error in a change of 2.7% among films, against a bar of 2% and 22% for predicting no change", "least_change_taken_as_resolved": "4%"}, "mean coordination number": {"bar": "missed, with an error in a change of 13% (15% among films), against a bar of 10% and 69% for predicting no change", "least_change_taken_as_resolved": "17%"}}}, "atoms_in_the_cell": {"Ge": 32, "O": 66, "Zn": 2}, "density_g_per_cm3": 3.742, "youngs_modulus_gpa": 46.145, "mean_coordination": 4.029, "mean_bond_length_angstrom": 1.771, "formation_energy_ev_per_atom": -1.705, "static_dielectric_constant": 6.189, "refractive_index": 1.652, "tauc_gap_ev": 4.789, "bulk_modulus_gpa": 29.655, "shear_modulus_gpa": 18.597, "electronic_dielectric_constant": 2.671, "hse06_gap_between_levels_at_gamma_ev": 4.382, "failures": [], "structure_from_the_learned_potential": {"cubic_cell_side_angstrom": 11.689, "positions_angstrom": {"Ge": [[8.151, 5.115, 4.207], [11.358, 3.165, 7.517], [6.791, 1.326, 0.078], [6.888, 8.821, 3.826], [7.293, 6.684, 6.72], [4.829, 1.2, 9.398], [0.493, 6.511, 1.886], [1.934, 9.221, 6.953], [9.003, 5.186, 10.876], [5.804, 2.993, 4.887], [1.974, 2.541, 9.573], [4.67, 2.625, 1.975], [0.68, 8.09, 10.645], [8.346, 9.731, 6.663], [9.6, 2.397, 0.679], [10.999, 9.968, 8.756], [4.85, 11.237, 2.925], [1.301, 8.539, 4.032], [4.124, 6.941, 7.903], [4.785, 10.723, 11.658], [10.69, 4.063, 2.999], [4.204, 7.241, 4.074], [0.042, 0.529, 10.944], [0.443, 5.254, 9.461], [4.55, 5.863, 1.219], [1.089, 2.706, 4.93], [8.253, 3.843, 8.117], [3.515, 4.706, 6.141], [2.197, 11.287, 4.726], [3.693, 7.997, 10.865], [7.502, 6.575, 1.438], [6.65, 1.003, 6.988]], "O": [[8.259, 5.237, 7.034], [0.504, 11.309, 0.642], [3.361, 6.859, 0.43], [3.865, 11.04, 4.33], [7.759, 8.232, 7.407], [2.939, 2.075, 1.736], [1.719, 1.213, 4.346], [7.187, 2.567, 7.598], [8.106, 9.506, 4.929], [5.034, 6.42, 2.808], [4.768, 3.459, 3.561], [9.783, 2.989, 8.225], [1.118, 10.275, 3.784], [9.872, 4.764, 4.367], [1.125, 8.243, 5.754], [9.991, 9.84, 7.326], [0.939, 9.457, 8.339], [8.664, 6.63, 0.112], [7.623, 8.002, 2.452], [4.433, 7.101, 9.581], [8.798, 3.856, 0.273], [10.871, 8.85, 10.111], [5.508, 8.204, 4.77], [1.942, 5.664, 2.206], [3.17, 5.483, 7.678], [5.971, 2.689, 0.767], [6.145, 1.327, 5.342], [7.701, 11.298, 7.13], [1.21, 6.802, 9.552], [6.325, 11.356, 0.397], [5.619, 6.461, 7.117], [6.41, 1.572, 10.058], [7.834, 5.219, 2.504], [6.183, 10.159, 2.938], [2.227, 8.961, 10.735], [1.682, 1.216, 10.669], [4.998, 9.062, 11.318], [4.05, 11.642, 10.374], [11.304, 2.617, 5.86], [2.954, 8.295, 3.481], [6.098, 6.178, 0.459], [0.222, 7.518, 0.511], [4.013, 4.219, 1.176], [7.885, 4.693, 9.603], [8.467, 1.106, 0.463], [10.615, 5.407, 10.281], [2.23, 3.573, 5.879], [5.427, 1.14, 2.702], [1.493, 4.083, 10.26], [3.402, 6.092, 5.089], [10.925, 2.062, 11.297], [10.041, 2.566, 2.369], [5.168, 0.577, 7.816], [3.783, 10.938, 1.449], [0.113, 7.581, 3.241], [0.659, 3.554, 3.451], [0.157, 4.829, 7.787], [10.923, 5.261, 1.759], [0.91, 2.151, 8.232], [3.689, 2.529, 9.244], [7.632, 6.622, 4.973], [3.468, 8.467, 7.327], [7.409, 3.653, 4.76], [4.993, 3.806, 6.224], [10.958, 11.563, 9.496], [2.137, 10.88, 6.415]], "Zn": [[2.135, 0.454, 1.092], [2.137, 3.846, 1.891]]}}, "structure_relaxed_by_dft": {"cubic_cell_side_angstrom": 11.593, "positions_angstrom": {"Ge": [[8.08, 5.096, 4.275], [11.223, 3.148, 7.387], [6.755, 1.245, 11.527], [6.957, 8.766, 3.824], [7.218, 6.635, 6.764], [4.759, 1.246, 9.264], [0.506, 6.44, 1.931], [2.001, 9.112, 7.039], [8.846, 5.17, 10.719], [5.696, 2.922, 4.79], [1.98, 2.678, 9.462], [4.644, 2.579, 1.82], [0.644, 8.08, 10.547], [8.283, 9.68, 6.658], [9.45, 2.413, 0.72], [10.902, 10.022, 8.74], [4.955, 11.112, 2.793], [1.326, 8.557, 4.07], [4.032, 6.668, 8.006], [4.801, 10.56, 11.416], [10.514, 3.988, 3.028], [4.248, 7.267, 4.157], [0.058, 0.616, 10.882], [0.355, 5.323, 9.244], [4.497, 5.82, 1.359], [1.074, 2.657, 4.835], [8.143, 3.801, 8.017], [3.363, 4.668, 6.063], [2.418, 11.218, 4.803], [3.636, 7.847, 10.851], [7.494, 6.488, 1.479], [6.525, 0.991, 6.889]], "O": [[8.283, 5.23, 6.978], [0.595, 11.143, 0.533], [3.392, 7.044, 0.777], [4.021, 10.925, 4.23], [7.664, 8.203, 7.413], [2.934, 1.98, 1.694], [2.165, 1.34, 4.671], [7.033, 2.589, 7.45], [8.163, 9.469, 4.918], [5.011, 6.244, 2.99], [4.783, 3.418, 3.396], [9.667, 2.908, 8.139], [1.196, 10.323, 3.897], [9.805, 4.709, 4.461], [1.162, 8.194, 5.791], [9.923, 9.827, 7.306], [0.958, 9.585, 8.341], [8.576, 6.602, 0.094], [7.717, 7.888, 2.507], [4.116, 6.609, 9.742], [8.644, 3.837, 0.21], [10.756, 8.932, 10.126], [5.536, 8.287, 4.788], [1.898, 5.537, 2.381], [3.057, 5.226, 7.701], [5.813, 2.609, 0.483], [6.115, 1.259, 5.201], [7.569, 11.205, 7.146], [1.046, 6.912, 9.264], [6.359, 11.153, 0.245], [5.63, 6.272, 7.363], [6.426, 1.438, 9.799], [7.839, 5.131, 2.545], [6.306, 10.054, 2.818], [2.215, 8.88, 10.712], [1.662, 1.35, 10.551], [4.997, 8.947, 10.865], [3.975, 0.046, 10.313], [11.194, 2.477, 5.762], [2.97, 8.259, 3.518], [6.033, 6.138, 0.57], [0.288, 7.18, 0.382], [3.923, 4.202, 1.107], [7.691, 4.651, 9.486], [8.425, 1.069, 0.356], [10.406, 5.403, 10.026], [1.893, 4.074, 5.382], [5.504, 1.115, 2.499], [1.41, 4.203, 10.12], [3.617, 6.286, 5.434], [10.925, 2.135, 11.437], [9.62, 2.601, 2.45], [4.985, 0.624, 7.653], [3.856, 10.713, 1.355], [0.149, 7.687, 3.147], [0.517, 3.161, 3.234], [0.051, 4.843, 7.58], [10.788, 5.23, 1.836], [1.015, 2.269, 8.042], [3.711, 2.652, 9.212], [7.505, 6.614, 4.995], [3.433, 8.28, 7.614], [7.251, 3.698, 4.86], [4.666, 3.529, 6.094], [10.818, 0.052, 9.426], [2.484, 10.696, 6.457]], "Zn": [[2.256, 0.356, 0.937], [2.082, 3.732, 1.906]]}}, "run_times": ["melt and quench on the learned potential PET-MAD-S 1.6 (with VASP's single points, to correct its pressure), 6 runs (99 to 100 atoms): 5,684 to 7,539 s each on 4 vCPUs (AMD EPYC).", "r²SCAN+rVV10 relaxation in VASP, 6 runs (99 to 100 atoms): 1,471 to 3,508 s each on 16 vCPUs (AMD EPYC, Intel Xeon).", "r²SCAN response to a field in VASP, 4 runs (99 to 100 atoms): 1,955 to 4,357 s each on 16 vCPUs (AMD EPYC, Intel Xeon).", "r²SCAN response to a field in VASP (again, by damped steps, as the Born charges had missed their sum rule) (100 atoms): 9,575 s on 16 vCPUs (AMD EPYC).", "r²SCAN+rVV10 force constants in VASP, 4 runs (99 to 100 atoms): 1,395 to 2,209 s each on 16 vCPUs (AMD EPYC).", "r²SCAN+rVV10 elastic constants in VASP, 6 runs (99 to 100 atoms): 2,573 to 4,827 s each on 16 vCPUs (AMD EPYC, Intel Xeon).", "HSE06 levels in VASP, 4 runs (99 to 100 atoms): 332 to 660 s each on 16 vCPUs (AMD EPYC, Intel Xeon).", "r²SCAN optical spectrum in VASP, 4 runs (99 to 100 atoms): 1,130 to 1,898 s each on 16 vCPUs (AMD EPYC, Intel Xeon)."]}